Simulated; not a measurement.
{"formula": "NiWO4", "space_group": "P2/c", "property": "relaxed structure and ground state", "method": {"name": "optB86b-vdW", "program": "VASP 6.6.1", "in_general": "The crystal is relaxed with density functional theory in VASP, a plane-wave PAW code, using optB86b-vdW, a nonlocal van der Waals functional, with spin. DFT starts from a learned potential's guess (PET-MAD or PET-OMat) where that lies near the starting structure, and from the starting structure too where the guess goes far. A few collinear magnetic orders are tried wherever a moment survives, and the relaxation keeps the starting symmetry unless such an order lowers it. All this is at 0 K, for perfectly ordered crystals, without zero-point energy, spin–orbit coupling or a Hubbard U. VASP gives the energies, forces and stresses, and our own optimiser moves the atoms and the cell, with the stress corrected for the finite cutoff.", "caveats": ["This functional's exchange is a GGA's, which makes a magnetic insulator's gap far too narrow, or closes it. In our test rev-vdW-DF2 gave NiCl₂ 1.0 eV, where HSE06 gave 4.2."]}, "notes": ["This functional's exchange is a GGA's, which makes a magnetic insulator's gap far too narrow, or closes it. In our test rev-vdW-DF2 gave NiCl₂ 1.0 eV, where HSE06 gave 4.2."], "structure": {"cell": {"a": 4.551, "b": 5.66, "c": 4.92, "beta": 89.85}, "sites": [["Ni", "2e", 0, 0.1544, 0.25], ["W", "2f", 0.5, 0.6781, 0.25], ["O", "4g", 0.2391, 0.1201, 0.593], ["O", "4g", 0.2756, 0.3912, 0.0713]], "relaxed_in": "optB86b-vdW", "starting_structure": "a measured one from the Crystallography Open Database", "before_relaxation": {"space_group": "P2/c", "cell": {"a": 4.599, "b": 5.661, "c": 4.907, "beta": 90.03}, "sites": [["Ni", "2e", 0, 0.1616, 0.25], ["W", "2f", 0.5, 0.6786, 0.25], ["O", "4g", 0.2356, 0.1228, 0.6047], ["O", "4g", 0.2759, 0.3895, 0.0796]]}}, "values": {"volume_Å3_per_atom": 10.56, "density_g_per_cm3": 8.03, "formation_energy_eV_per_atom": -1.824, "band_gap_eV": 1.03, "least_direct_gap_eV": 1.13, "magnetic_order": "antiferromagnetic", "net_spin_moment_μB_per_formula_unit": 0.0, "largest_atomic_spin_moment_μB": 1.47}, "measured": ["Measured at an unlisted temperature: a = 4.599 Å, b = 5.661 Å, c = 4.907 Å and β = 90.03° (Weitzel, Zeitschrift für Kristallographie 144, 238, 1976; COD 8103678). The relaxed volume is 0.8% smaller. In the measured cell, the relaxed fractional coordinates put every atom within 0.07 Å of its measured place."], "notes_on_the_results": {"notes": ["Relaxed NiWO₄: space group P2/c, 12 atoms in the primitive cell, 10.56 Å³ per atom, 8.03 g/cm³", "Neighbours: Ni has 6 O (2 at 2.02, 2 at 2.03 and 2 at 2.05 Å) [NiO₆ octahedron, angles 81 to 98°]. W has 6 O (2 at 1.82, 2 at 1.92 and 2 at 2.11 Å) [WO₆ octahedron, uneven bonds, angles 76 to 102°]. O1 has 1 W at 1.82 Å and 2 Ni at 2.02 and 2.05 Å. O2 has 2 W at 1.92 and 2.11 Å and 1 Ni at 2.03 Å. The shortest Ni–Ni distance is 3.02 Å, W–W 3.18 Å and Ni–W 3.48 Å.", "Formation energy: −1.824 eV per atom, from ferromagnetic fcc Ni (space group Fm-3m), bcc W (space group Im-3m) and O₂ molecules.", "Magnetism: antiferromagnetic, with no net moment. Spins are parallel out to 3.02 Å, and opposed in all of the Ni–Ni pairs at 4.55 Å and in none at 4.62 Å. The spins form alternating (100) layers, 4.6 Å apart. The moments within atomic spheres, whose radii are about 0.4 of each atom's shortest bond and so grow with it, are Ni ±1.47, O1 ±0.07 μB.", "This is the lowest state found from 13 collinear starts. On the structure relaxed from parallel spins, rougher runs with fewer k-points give the states these energies in meV per Ni, by the share of Ni–Ni pairs that are opposed: this order (none at 3.02 Å, all at 4.56 Å and none at 4.63 Å), −37; none at 3.02 Å, none at 4.56 Å and all at 4.63 Å, −22; half at 3.02 Å, all at 4.56 Å and half at 4.63 Å, −20; none at 3.02 Å, all at 4.56 Å and all at 4.63 Å, −19.8; all at 3.02 Å, none at 4.56 Å and all at 4.63 Å, −14.5; parallel, 0. With each relaxed and with the full k-points, this state lies 37 meV per Ni below parallel spins. The list leaves out further states, from −17.8 up.", "Band gap (optB86b-vdW): 1.03 eV, indirect. The least direct gap is 1.13 eV. That is in the zone of the magnetic cell, which is twice as large as the crystal's primitive cell and folds its bands."]}, "run_times": {"this_calculation": ["VASP, optB86b-vdW single point, 11 runs (12 atoms): from 64 s (72 k-points, spin-polarised, light settings) to 4.6 min (144 k-points, spin-polarised) on 16 vCPUs, summing to 27 min.", "VASP, optB86b-vdW single point, 11 runs (24 atoms, spin-polarised): from 1.9 min to 16 min (both of those: 36 k-points, light settings) on 32 vCPUs, summing to 55 min.", "The learned potential PET-OMat, finite-difference Hessian to precondition DFT's relaxation, 2 runs: 9 s (12 atoms) and 10 s (24 atoms) on 4 vCPUs (Intel Xeon).", "VASP, optB86b-vdW relaxation (12 atoms, 72 k-points, spin-polarised, 5 steps): 8.7 min on 16 vCPUs (AMD EPYC).", "VASP, optB86b-vdW relaxation (24 atoms, 24 k-points, spin-polarised, 6 steps): 14 min on 32 vCPUs (Intel Xeon).", "VASP, optB86b-vdW single point with band energies (24 atoms, 72 k-points, bands at 155 k-points, spin-polarised): 19 min on 32 vCPUs (Intel Xeon).", "Together these used 57 vCPU-hours."]}}